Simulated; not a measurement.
{"formula": "MgCd2ZnO4", "space_group": "Imma", "property": "large polarons", "method": {"name": "r²SCAN, by Fröhlich's model and Feynman's solution of it, from the band masses, the Born charges and the vibrations at Γ", "program": "dft", "known_error": "In our tests on six simple semiconductors and halides, the electrons' coupling lay within 20% of the value that follows from measurements in five (listed by Devreese, arXiv:cond-mat/0004497) and was half of it in CuCl (whose measured phonon we took from memory), and holes, edges of d or f bands and compounds of Pb, Bi or Po weren't tested."}, "notes": ["Masses are in electron masses, at the polar phonons' energy from each band edge, and α is the Fröhlich coupling. The model leaves out short-range forces, which can trap a carrier whatever its α.", "The remaining notes are on the crystal's structure and ground state.", "The gap of an oxide of Zn, Cd, In or tetravalent Sn in r²SCAN is often half the real one."], "caution": "Some of these results are doubtful; see the notes after them.", "structure": {"cell": {"a": 6.327, "b": 6.345, "c": 8.975}, "sites": [["Mg", "4c", 0.25, 0.25, 0.25], ["Cd", "4a", 0, 0, 0], ["Cd", "4d", 0.25, 0.25, 0.75], ["Zn", "4b", 0, 0, 0.5], ["O", "8h", 0, 0.0206, 0.2577], ["O", "8i", 0.2314, 0.25, 0.4894]], "relaxed_in": "r²SCAN", "starting_structure": "a calculated one from the Alexandria database"}, "values": {"electron_frohlich_coupling": 1.03, "electron_polaron_binding_meV": 66, "electron_polaron_mass_m_e": 0.25, "hole_frohlich_coupling": 2.65, "hole_polaron_binding_meV": 174, "hole_polaron_mass_m_e": 1.9, "mean_longitudinal_polar_phonon_meV": 63}, "ground_state": {"method": "r²SCAN", "program": "dft", "energy_above_hull_meV_per_atom": 77, "magnetic_order": "none"}, "notes_on_the_results": {"notes": ["ε∞ is 4.79 and ε₀ is 18.0, and 1/ε∞ − 1/ε₀, as a mean over directions, is 0.153. The longitudinal polar modes that screen most lie at about 66 meV.", "Electrons, at Γ: the conductivity mass is 0.21, and α uses ⟨√m⟩² = 0.21. Summed over the polar modes, α is 1.03, and with a mean phonon of 63 meV the length √(ħ/2mω) is 17.0 Å. The polaron is bound by 66.0 meV, and its mass is 0.25.", "Holes, at Γ: the conductivity mass is 0.98, and α uses ⟨√m⟩² = 1.4, over 2 bands. Summed over the polar modes, α is 2.65, and with a mean phonon of 63 meV the length √(ħ/2mω) is 6.6 Å. The polaron is bound by 174 meV, and its mass is 1.9. With the band's anisotropy, the coupling adds to the polaron's mass, to first order, as α = 3.22 would in a round band. The bands' mixing, which is left out, would make the polaron heavier. By direction and band, the masses run from about 0.54 to 11 or more, so one mass stands for them only roughly.", "Each band within 0.12 eV of an edge is calculated out to 0.4 Å⁻¹ from it, and interpolated smoothly between the calculated directions. The conductivity mass is from the carriers' mean squared speed in those bands, by Boltzmann's weights. Their kT is set to two fifths of the phonons' energy, so that a parabolic band's current would be carried at that energy.", "For the coupling and the range of masses, a band is taken as a parabola in each direction, which understates α and the polaron's mass where it flattens further out. Where it doesn't reach the phonons' energy, the parabola is fitted where it comes nearest to that, and is rough. In the coupling, a split-off band counts by its Boltzmann factor at 300 K, or is left out if it's over 0.04 eV away and flat in some direction. A polaron's mass is the conductivity mass times the factor that Feynman's whole solution gives for the ellipsoid that best fits its band.", "With so narrow a calculated gap, ε∞ and a light band's mass can be far off, and the polarons' values with them."]}, "run_times": {"this_property": ["r²SCAN DFPT Γ-point phonons, permittivity and Born charges with their ground state (16 atoms, 5×5×5 k-mesh, 7×7×7 k-mesh for the density and further k-points of its own for the field's response): 96 s on 16 vCPUs (AMD EPYC).", "r²SCAN single point with band energies (16 atoms, 5×5×5 k-mesh, bands at 56 k-points): 7 s on 16 vCPUs (AMD EPYC).", "r²SCAN single point with band energies, 3 runs (16 atoms, 5×5×5 k-mesh): from 12 s (bands at 16 k-points) to 14 s (bands at 20 k-points) on 4 vCPUs (AMD EPYC), summing to 38 s.", "r²SCAN single point with band energies, 8 runs (16 atoms, 5×5×5 k-mesh): from 10 s (bands at 20 k-points) to 32 s (bands at 169 k-points) on 4 vCPUs (Intel Xeon), summing to 2.8 min.", "Together these used 41 vCPU-minutes."]}}